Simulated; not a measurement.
{"formula": "Ti12SnSb3", "space_group": "Pmmm", "property": "Mössbauer parameters", "of": {"nucleus": "119Sn"}, "method": {"name": "r²SCAN", "program": "dft", "known_error": "In our tests its isomer shifts missed 27 measured ones by 0.12 mm/s on average, and its splittings were typically a quarter off, and too large for tin(II)."}, "notes": ["The parameters are for atoms at rest. Velocities are for the γ ray of 23.87 keV. The splitting has the sign of eQVzz, for the excited level's tabulated quadrupole moment Q of −132 mb (Stone, IAEA, INDC(NDS)-0833, 2021).", "The hyperfine field rests on the calculated magnetic order, leaves out its orbital and dipolar parts, and isn't given as a value. At Sb in Pd₂MnSb it was 15% too large (Phys. Rev. C 13, OSTI 7362589).", "The isomer shift is against CaSnO₃ or SnO₂, from the density at the nucleus by a straight line that is fitted to the measured shifts of 27 sites. How well it ranks similar crystals hasn't been tested.", "Spin–orbit coupling is left out, which can move the gradients at and beside Sn and Sb. In our tests it moved some heavy elements' by next to nothing, and Bi's in Bi₂Se₃ by over half.", "The gradients are those of the magnetic state, whose order, uneven filling of the orbitals or slight distortion can give a site a gradient or an asymmetry that the structure's symmetry forbids.", "The remaining notes are on the crystal's structure and ground state.", "r²SCAN can give a metal moments that are too large, or that the real one lacks, and can choose the wrong order."], "values": {"sites": {"Sn": {"isomer_shift_mm_per_s": 1.47, "quadrupole_splitting_mm_per_s": 0.01, "Vzz_1e21_V_per_m2": -0.131, "asymmetry": 0.36, "Vzz_axis": "along c", "contact_hyperfine_field_T": null}}}, "structure": {"cell": {"a": 5.235, "b": 5.243, "c": 10.47}, "sites": [["Ti", "2m", 0, 0.2518, 0], ["Ti", "2n", 0, 0.2496, 0.5], ["Ti", "2s", 0.5, 0, 0.1252], ["Ti", "2s", 0.5, 0, 0.3753], ["Ti", "4x", 0.2513, 0.5, 0.2509], ["Sn", "1f", 0.5, 0.5, 0], ["Sb", "1h", 0.5, 0.5, 0.5], ["Sb", "2q", 0, 0, 0.2501]], "relaxed_in": "r²SCAN", "starting_structure": "a calculated one from the Alexandria database"}, "ground_state": {"method": "r²SCAN", "program": "dft", "energy_above_hull_meV_per_atom": 3, "magnetic_order": "ferromagnetic"}, "notes_on_the_results": {"notes": ["At Sn the calculation gives a contact hyperfine field of −39.9 T, counted as positive along the crystal's net spin moment.", "By Löwdin's projections, Sn's valence shell holds 1.35 s and 3.51 p electrons, of which the p orbital along the axis of Vzz holds 1.17 electrons, and the two across it 1.17 each on average. These counts move charge from anions to cations, so they compare only between sites with like neighbours, and to about 0.03 electron. In our tests an imbalance of under 0.2 electron followed the gradient poorly. In a few test crystals an s electron was worth about +3.6 mm/s of shift, and a p electron −0.4."]}, "run_times": {"this_property": ["r²SCAN single point with electric field gradients, 2 runs (16 atoms, spin-polarised): 1.8 min (294 k-points) and 3.6 min (648 k-points) on 16 vCPUs (Intel Xeon).", "r²SCAN single point (16 atoms, 320 k-points, spin-polarised): 2.0 min on 16 vCPUs (Intel Xeon).", "Together these used 2.0 vCPU-hours."]}}